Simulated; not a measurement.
{"formula": "YZnPO", "space_group": "R-3m", "property": "electronic permittivity and Born charges", "method": {"name": "HSE06 perturbation theory, with the ions held, on the structure from r²SCAN", "program": "dft", "known_error": "In our tests of HSE06 on 19 crystals without moments, the electronic permittivity was typically 2% from the measured one, and at worst 35% too low."}, "notes": ["Those differ slightly, which adds to the error of any difference between the runs, and can by itself fail a check.", "The indices and the reflectance, at normal incidence, hold well below the gap and above the vibrations, and the polarisability is by Clausius and Mossotti's relation. A single permittivity is a mean over directions, and the single index and the reflectance follow from the mean electronic permittivity. The principal indices are listed lowest first, and the birefringence is their spread.", "Tensors have x along a and y in the plane of a and b, and a Born tensor is that of the atom at its site's listed position, with a row for each direction of the field.", "The structure's stability wasn't tested in HSE06.", "The remaining notes are on the crystal's structure and ground state.", "The gap in r²SCAN is typically 20 to 30% too narrow, by our tests."], "caution": "Some of these results are doubtful; see the notes after them.", "structure": {"cell": {"a": 3.875, "c": 30.299}, "sites": [["Y", "6c", 0, 0, 0.1203], ["Zn", "6c", 0, 0, 0.3037], ["P", "6c", 0, 0, 0.3877], ["O", "6c", 0, 0, 0.1945]], "relaxed_in": "r²SCAN", "starting_structure": "a calculated one from the Materials Project"}, "values": {"electronic_permittivity": 7.16, "refractive_index": 2.68, "principal_refractive_indices": [2.579, 2.723, 2.723], "birefringence": 0.144, "reflectance_below_the_gap": 0.208, "electronic_polarisability_Å3_per_formula_unit": 10.5, "electronic_permittivity_tensor": [[7.41, 0, 0], [0, 7.41, 0], [0, 0, 6.65]], "born_charges_e": [{"site": "Y", "mean": 4.19, "tensor": [[3.68, 0, 0], [0, 3.68, 0], [0, 0, 5.19]]}, {"site": "Zn", "mean": 1.64, "tensor": [[1.84, 0, 0], [0, 1.84, 0], [0, 0, 1.23]]}, {"site": "P", "mean": -2.75, "tensor": [[-2.88, 0, 0], [0, -2.88, 0], [0, 0, -2.48]]}, {"site": "O", "mean": -3.08, "tensor": [[-2.64, 0, 0], [0, -2.64, 0], [0, 0, -3.94]]}]}, "ground_state": {"method": "r²SCAN", "program": "dft", "energy_above_hull_meV_per_atom": 0, "magnetic_order": "none"}, "notes_on_the_results": {"notes": ["The field's k-mesh was a little too coarse. So HSE06's response is corrected by two thirds of the change that r²SCAN shows from that mesh to a converged one, since HSE06's electronic permittivity changed by about that share in our tests. Uncorrected, the mean electronic permittivity is 6.98.", "The remaining notes are on the crystal's structure and ground state.", "Learned potentials relaxed some other structures of this formula and put them higher, and DFT didn't calculate them, so one may still be lower."]}, "run_times": {"this_property": ["HSE06 single point (8 atoms, 49 k-points): 8 s on 16 vCPUs (AMD EPYC).", "HSE06 DFPT permittivity and Born charges with their ground state (8 atoms, 49 k-points): 6.2 min on 16 vCPUs (AMD EPYC).", "r²SCAN DFPT permittivity and Born charges with their ground state (8 atoms, 49 k-points): 1.7 min on 4 vCPUs (AMD EPYC).", "r²SCAN DFPT permittivity and Born charges with their ground state (8 atoms, 121 k-points, further k-points of its own for the field's response): 18 s on 16 vCPUs (AMD EPYC).", "Together these used 1.9 vCPU-hours."]}}